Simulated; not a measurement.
{"formula": "La10S19", "space_group": "P4_2/n", "property": "effective masses", "method": {"name": "r²SCAN without spin–orbit coupling or phonons, as the bare bands' conductivity masses, averaged over each edge's carriers at 300 K", "program": "The DFT code and BoltzTraP2 26.3.1", "known_error": "In our tests against HSE06 with spin–orbit coupling, r²SCAN's mean masses were 8% off for the electrons of 12 semiconductors and 13% off for the holes of nine, which were mostly too light."}, "notes": ["A carrier's mass is the harmonic mean over directions.", "The distance to the next band is the least at one k-point, among the states within 0.1 eV of the edge.", "Values are capped at 50 mₑ. A heavier mass is only rough, and the interpolation's noise can make it far too light."], "structure": {"origin_choice": 2, "cell": {"a": 9.164, "c": 16.39}, "sites": [["La", "4e", 0.75, 0.25, 0.113], ["La", "8g", 0.041, 0.1519, 0.3769], ["La", "8g", 0.0562, 0.1465, 0.8986], ["S", "2a", 0.25, 0.25, 0.25], ["S", "4e", 0.75, 0.25, 0.4329], ["S", "8g", 0.0299, 0.6998, 0.2511], ["S", "8g", 0.0485, 0.1509, 0.0754], ["S", "8g", 0.0537, 0.148, 0.5619], ["S", "8g", 0.0822, 0.6098, 0.75]], "relaxed_in": "r²SCAN", "starting_structure": "a calculated one from the Materials Project"}, "values": {"electron_mass_mₑ": 0.47, "electron_masses_by_direction_mₑ": {"in the ab plane": 0.4, "along c": 0.72}, "electron_density_of_states_mass_mₑ": 0.48, "effective_density_of_conduction_states_at_300_K_per_cm3": 8.2e+18, "conduction_bottom_at": "Γ", "distance_to_the_next_conduction_band_eV": 0.22, "hole_mass_mₑ": 2.1, "hole_masses_by_direction_mₑ": {"in the ab plane": 1.4, "along c": "over 50"}, "hole_density_of_states_mass_mₑ": 3.7, "effective_density_of_valence_states_at_300_K_per_cm3": 1.8e+20, "valence_top_at": "Γ", "distance_to_the_next_valence_band_eV": 0.0}, "ground_state": {"method": "r²SCAN", "program": "dft", "energy_above_hull_meV_per_atom": 0, "magnetic_order": "none"}, "notes_on_the_results": {"notes": ["Holes, whose edge lies at Γ: 1.40 mₑ in the ab plane and 150 along c, with a harmonic mean of 2.09. Their density-of-states mass, with all bands and valleys, is 3.70 mₑ. At the edge's own wavevector, the next band lies 0.02 eV lower. Among the states within 0.1 eV of the edge, that vertical distance falls to zero.", "The remaining notes are on the crystal's structure and ground state.", "At its size, the gap in r²SCAN is typically 20 to 40% too narrow, by our tests, and can be under half the real one."]}, "run_times": {"this_property": ["r²SCAN single point with band energies, 6 runs (58 atoms, 18 k-points): from 43 s (bands at 14 k-points) to 11 min (bands at 320 k-points) on 16 vCPUs (AMD EPYC), summing to 30 min.", "BoltzTraP2, band interpolation and Boltzmann transport (58 atoms, 6 bands, 254 irreducible k-points): 6 s on 4 vCPUs (Intel Xeon).", "Together these used 8.0 vCPU-hours."]}}